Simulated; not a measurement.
{"formula": "Cs3Al2H9", "space_group": "P6_3/mmc", "property": "relaxed structure and formation energy", "method": {"name": "r²SCAN", "program": "dft", "known_error": "On compounds other than oxides and halides in our tests, it missed measured formation enthalpies by 0.06 eV per atom and volumes by 1.6% on average. Its competing phases and elements may have used any of our builds. Put on one zero, their energies agreed within 0.13 meV per atom in nine of ten, but about one magnetic run in fifty ended in another state."}, "notes": ["A learned potential took the relaxation's first steps, and DFT finished it. No distortion of lower symmetry was looked for, except any that an order of spins or orbitals brings, so the crystal may be unstable against one.", "The hull is built from a list of measured and predicted phases of these elements, in the same method. Most of those were relaxed by a learned potential and then loosely by DFT, which in a few left the potential's cell as it was.", "The formation energy leaves out zero-point energy, which matters with so much hydrogen.", "A label such as Cs1 counts that element's sites, in the structure's order.", "The formation energy is relative to bcc Cs, fcc Al and H₂ molecules.", "Our list of phases has no other structure of this formula, so none was compared.", "The gap in r²SCAN is typically 20 to 30% too narrow, by our tests."], "structure": {"cell": {"a": 6.261, "c": 14.815}, "sites": [["Cs", "2b", 0, 0, 0.25], ["Cs", "4f", "1/3", "2/3", 0.0822], ["Al", "4f", "1/3", "2/3", 0.6626], ["H", "6h", 0.5444, 0.0888, 0.25], ["H", "12k", 0.1981, 0.3962, 0.6069]], "relaxed_in": "r²SCAN", "before_relaxation": {"source": "a calculated one from the Alexandria database", "space_group": "P6_3/mmc", "cell": {"a": 6.2, "c": 14.692}, "sites": [["Cs", "2b", 0, 0, 0.25], ["Cs", "4f", "1/3", "2/3", 0.0824], ["Al", "4f", "1/3", "2/3", 0.6614], ["H", "6h", 0.5419, 0.0838, 0.25], ["H", "12k", 0.1958, 0.3916, 0.6053]]}}, "values": {"formation_energy_eV_per_atom": -0.335, "energy_above_hull_meV_per_atom": 0, "cohesive_energy_eV_per_atom": 2.5, "band_gap_eV": 3.82, "gap_is_direct": false, "least_direct_gap_eV": 3.95, "density_g_per_cm3": 3.05, "volume_Å3_per_atom": 17.96, "magnetic_order": "none", "dimensions_of_bonding": 3, "is_polar": false, "nearest_neighbours_Å": {"Al–H": 1.68, "Cs–H": 3.02}, "neighbours": {"Cs1": "12 H (6 at 3.02 and 6 at 3.17 Å) [distorted CsH₁₂ anticuboctahedron]", "Cs2": "12 H (3 at 3.16, 6 at 3.17 and 3 at 3.38 Å) [distorted CsH₁₂ cuboctahedron]", "Al": "6 H (3 at 1.68 and 3 at 1.85 Å) [AlH₆ octahedron, uneven bonds, angles 77 to 98°]", "H1": "2 Al at 1.85 Å (89° apart) and 4 Cs (2 at 3.17 and 2 at 3.38 Å)", "H2": "1 Al at 1.68 Å and 4 Cs (1 at 3.02, 1 at 3.16 and 2 at 3.17 Å)"}, "shortest_distances_of_other_pairs_Å": {"Al–Al": 2.59, "Cs–Al": 3.63}, "lowest_mixture_of_other_formulas": [{"formula": "Cs2AlH5", "space_group": "Pmn2_1", "share_of_atoms": 0.571, "formation_energy_eV_per_atom": -0.328, "structure_is_by_analogy": true}, {"formula": "CsAlH4", "space_group": "Pnma", "share_of_atoms": 0.429, "formation_energy_eV_per_atom": -0.296, "structure_is_by_analogy": true}], "energy_above_that_mixture_meV_per_atom": -20}, "notes_on_the_results": {"notes": ["Through its 6 H, Al shares a face with 1 Al. That count leaves out Cs.", "The relaxed crystal is itself among the listed phases, one from Alexandria.", "No moments survive from a start with parallel spins.", "The band gap is indirect, from M to a point near k = (0, 0, 0.44). The least direct gap lies at a point near k = (0, 0, 0.44). Here k is in the reciprocal axes of the conventional cell."]}, "run_times": {"relaxation_and_ground_state": ["The learned potential PET-MAD, first guess at the structure, which DFT may not use (28 atoms): 18 s on 4 vCPUs (Intel Xeon).", "r²SCAN single point, 2 runs (28 atoms): 21 s (32 k-points, spin-polarised) and 22 s (108 k-points) on 4 vCPUs (Intel Xeon).", "r²SCAN relaxation (28 atoms, 32 k-points, 5 steps): 19 s on 4 vCPUs (Intel Xeon 6975P-C).", "r²SCAN single point with band energies, 2 runs (28 atoms, 32 k-points): 12 s (bands at 41 k-points) and 17 s (bands at 25 k-points) on 16 vCPUs (Intel Xeon).", "r²SCAN single point with band energies (28 atoms, 32 k-points, bands at 6 k-points): 17 s on 4 vCPUs (Intel Xeon).", "Together these used 14 vCPU-minutes."]}}